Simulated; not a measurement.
{"material": "amorphous Zr₇₀Ta₃₀ oxide", "family": "amorphous high-κ oxides", "design": {"base": "Zr", "second": "Ta", "second_percent": 30, "third": null, "third_percent": 0, "fourth": null, "fourth_percent": 0, "nitrogen": 0}, "nominal_atomic_percent": {"O": 68.25, "Ta": 9.52, "Zr": 22.22}, "method": "One cell of this glass, which learned potentials quenched from the melt and DFT then relaxed. One cell's values scatter about the glass's. Springs kept the hot anions from pairing. So fast a quench leaves more disorder than a real glass has, and the composition may really crystallise or unmix. VASP then calculated the cells in r²SCAN+rVV10 at one k-point, without spin. A cell counts as relaxed if no force is over 0.15 eV/Å. A learned potential proposes how the ions follow a strain or a field, and directions in which it slides are pinned. That can leave one cell's modulus a fifth too high. The moduli are Voigt's averages, an upper bound. Neighbours are counted within 1.32 times the cation's usual distance to its three nearest anions, and their means are over the cations. The mean bond length averages each kind of bond's median. The formation energy is from the elements' crystals and molecules, whose runs had their own cutoff and k-meshes, with no correction. The electrons' responses are plain r²SCAN's. The spectrum is of independent electrons on a finer mesh, with the empty bands raised by HSE06's shift. Tauc's line is fitted where α is 30,000 to 200,000 per cm, and no gap is given where it ends well below the cells' lowest transitions. The index is at 633 nm, from ε∞ in a finite field, with that spectrum's dispersion.", "check_against_measurements": {"summary": "Against measurements on dense films and bulk glasses of oxides and oxynitrides, this method's mean error, and its root-mean-square error in a change, were: density 1% low and 5% (45 cases); Young's modulus 18% low and 21% (29 cases); index 1% high and 3% (34 cases); dielectric constant κ 3% low and 37% (76 cases); Tauc gap 13% low and 23% (31 cases, and 1 with no value). Over amorphous materials of all sorts, they were 1% high and 2% for 50 bond lengths, and 1% high and 13% for 53 coordination numbers. No formation energy or thermal conductivity was compared.", "properties": {"density": {"bar": "met", "least_change_taken_as_resolved": "12%"}, "Young's modulus": {"bar": "missed, with an error in a change of 21% (23% among films), against a bar of 11% and 64% for predicting no change", "least_change_taken_as_resolved": "26%"}, "refractive index": {"bar": "missed, with an error in a change of 4.1% among films, against a bar of 3.5% and 19% for predicting no change", "least_change_taken_as_resolved": "7%"}, "dielectric constant κ": {"bar": "missed, with an error in a change of 37% (45% among films), against a bar of 15% and 90% for predicting no change", "least_change_taken_as_resolved": "57%"}, "Tauc gap": {"bar": "missed, with an error in a change of 23%, against a bar of 9% and 39% for predicting no change", "least_change_taken_as_resolved": "26%"}, "mean bond length": {"bar": "missed, with an error in a change of 2.7% among films, against a bar of 2% and 22% for predicting no change", "least_change_taken_as_resolved": "4%"}, "mean coordination number": {"bar": "missed, with an error in a change of 13% (15% among films), against a bar of 10% and 69% for predicting no change", "least_change_taken_as_resolved": "17%"}}}, "known_limit": "In the comparison with measurements, five of nine films with much La or Zr had a calculated κ of 1.6 to 1.8 times the measured one, though two of LaLuO₃ had a third too little. So a rise in κ that comes from adding either may not be real.", "atoms_in_the_cell": {"O": 71, "Ta": 10, "Zr": 23}, "density_g_per_cm3": 6.318, "youngs_modulus_gpa": 101.929, "mean_coordination": 6.303, "mean_bond_length_angstrom": 2.083, "formation_energy_ev_per_atom": -3.444, "static_dielectric_constant": 21.308, "refractive_index": 2.168, "tauc_gap_ev": 4.892, "bulk_modulus_gpa": 97.231, "shear_modulus_gpa": 38.456, "electronic_dielectric_constant": 4.526, "hse06_gap_between_levels_at_gamma_ev": 4.812, "failures": [], "structure_from_the_learned_potential": {"cubic_cell_side_angstrom": 11.02, "positions_angstrom": {"O": [[1.32, 6.104, 6.03], [6.148, 10.806, 3.451], [8.211, 10.466, 8.833], [3.933, 5.921, 8.327], [5.128, 3.757, 9.907], [2.025, 9.571, 0.988], [6.05, 5.795, 0.569], [1.271, 0.274, 3.241], [6.798, 0.94, 1.243], [3.354, 3.68, 6.334], [7.536, 2.596, 9.649], [10.916, 8.28, 3.215], [9.412, 0.582, 10.626], [8.187, 5.077, 8.936], [3.486, 4.946, 0.962], [10.228, 2.988, 4.615], [4.078, 1.785, 7.926], [6.964, 3.75, 1.717], [5.406, 2.778, 4.835], [6.09, 8.063, 4.865], [10.199, 8.961, 0.596], [10.912, 5.857, 8.553], [8.547, 6.101, 0.659], [3.529, 1.083, 0.341], [10.146, 2.913, 9.023], [5.586, 5.389, 6.125], [2.771, 9.175, 3.593], [0.096, 5.916, 1.142], [10.828, 0.626, 5.204], [2.183, 0.086, 7.197], [0.431, 5.732, 3.714], [7.982, 8.169, 2.294], [6.347, 5.188, 3.678], [4.764, 8.867, 7.745], [10.284, 8.723, 8.182], [5.554, 10.98, 9.46], [1.858, 3.362, 3.333], [0.494, 10.273, 9.551], [9.04, 5.096, 3.414], [3.716, 1.218, 3.631], [10.634, 2.387, 2.184], [0.721, 3.767, 6.913], [8.767, 4.271, 6.401], [9.495, 10.939, 2.7], [3.479, 7.607, 0.145], [8.741, 1.634, 6.989], [5.881, 7.889, 9.908], [7.608, 9.75, 0.259], [1.398, 3.525, 0.458], [6.575, 3.318, 7.304], [2.039, 1.839, 5.326], [4.707, 9.817, 1.552], [7.899, 2.278, 4.182], [9.183, 3.457, 0.547], [7.551, 7.804, 7.2], [4.866, 7.007, 2.599], [1.998, 7.605, 8.398], [6.254, 10.762, 7.135], [9.768, 6.646, 6.019], [8.48, 7.996, 9.713], [3.454, 7.118, 5.149], [1.64, 1.616, 9.575], [3.064, 9.952, 9.25], [1.286, 9.095, 5.776], [2.26, 6.962, 2.518], [4.228, 10.655, 5.783], [0.66, 0.61, 0.733], [4.627, 2.931, 1.682], [8.13, 10.48, 5.127], [2.662, 3.822, 8.832], [3.907, 4.759, 3.654]], "Ta": [[0.606, 1.985, 3.773], [8.57, 3.285, 8.106], [3.591, 3.012, 4.526], [9.66, 9.702, 9.932], [3.553, 8.329, 1.857], [9.023, 1.072, 5.272], [2.09, 10.989, 10.662], [5.246, 4.779, 2.022], [5.085, 6.53, 4.613], [4.397, 10.912, 7.859]], "Zr": [[6.123, 9.979, 5.276], [1.99, 2.284, 7.519], [1.546, 7.458, 4.434], [9.243, 6.852, 7.93], [9.812, 6.694, 2.337], [4.869, 0.805, 2.041], [1.199, 9.297, 7.836], [10.642, 4.971, 5.485], [7.748, 10.225, 2.26], [1.652, 5.068, 1.974], [7.515, 4.433, 10.835], [1.681, 5.526, 7.9], [7.278, 0.679, 10.291], [2.367, 10.696, 4.98], [7.274, 7.615, 0.405], [6.916, 3.998, 5.381], [3.94, 7.705, 9.223], [0.191, 9.924, 2.082], [4.754, 4.062, 7.935], [8.815, 3.333, 2.615], [3.342, 3.178, 10.824], [10.796, 2.293, 10.917], [6.803, 9.016, 8.45]]}}, "structure_relaxed_by_dft": {"cubic_cell_side_angstrom": 10.985, "positions_angstrom": {"O": [[1.266, 6.106, 5.996], [6.043, 10.666, 3.519], [8.192, 10.514, 8.869], [3.921, 5.908, 8.292], [5.087, 3.706, 9.855], [2.013, 9.525, 1.005], [6.032, 5.779, 0.517], [1.285, 0.27, 3.224], [6.813, 0.949, 1.38], [3.307, 3.703, 6.292], [7.522, 2.595, 9.623], [10.89, 8.263, 3.221], [9.389, 0.6, 10.666], [8.173, 5.058, 8.826], [3.489, 4.906, 0.946], [10.159, 2.896, 4.584], [4.055, 1.814, 7.868], [6.944, 3.726, 1.633], [5.371, 2.708, 4.842], [6.142, 7.931, 4.807], [10.14, 8.945, 0.631], [10.847, 5.915, 8.492], [8.518, 6.129, 0.658], [3.542, 1.064, 0.376], [10.123, 2.824, 8.941], [5.59, 5.33, 6.11], [2.782, 9.151, 3.572], [0.11, 5.974, 1.114], [10.843, 0.585, 5.211], [2.164, 0.115, 7.176], [0.408, 5.704, 3.671], [7.987, 8.152, 2.342], [6.335, 5.101, 3.653], [4.793, 8.857, 7.706], [10.219, 8.739, 8.158], [5.56, 0.006, 9.451], [1.866, 3.353, 3.3], [0.505, 10.239, 9.552], [9.009, 5.021, 3.383], [3.666, 1.182, 3.652], [10.63, 2.417, 2.143], [0.68, 3.768, 6.861], [8.741, 4.198, 6.339], [9.488, 0.006, 2.78], [3.418, 7.567, 0.128], [8.688, 1.575, 6.897], [5.835, 7.936, 9.929], [7.577, 9.751, 0.338], [1.388, 3.544, 0.435], [6.56, 3.265, 7.275], [2.02, 1.859, 5.3], [4.719, 9.759, 1.514], [7.851, 2.217, 4.133], [9.184, 3.486, 0.501], [7.548, 8.003, 7.122], [4.882, 6.953, 2.553], [1.989, 7.609, 8.359], [6.258, 10.786, 7.132], [9.66, 6.606, 5.967], [8.414, 8.011, 9.692], [3.457, 7.096, 5.14], [1.68, 1.615, 9.573], [3.085, 9.944, 9.209], [1.296, 9.062, 5.759], [2.277, 6.921, 2.524], [4.229, 10.581, 5.794], [0.684, 0.618, 0.748], [4.595, 2.895, 1.755], [8.108, 10.367, 4.992], [2.618, 3.825, 8.793], [3.905, 4.758, 3.644]], "Ta": [[0.616, 1.971, 3.745], [8.527, 3.212, 8.038], [3.571, 3.008, 4.498], [9.627, 9.686, 9.928], [3.556, 8.286, 1.845], [9.022, 1.003, 5.181], [2.112, 10.947, 10.648], [5.242, 4.752, 1.983], [5.067, 6.451, 4.596], [4.386, 10.913, 7.834]], "Zr": [[6.139, 9.822, 5.361], [1.942, 2.3, 7.493], [1.546, 7.436, 4.424], [9.16, 6.874, 7.87], [9.769, 6.683, 2.345], [4.861, 0.775, 2.098], [1.167, 9.292, 7.799], [10.562, 4.94, 5.435], [7.725, 10.198, 2.404], [1.629, 5.063, 1.944], [7.534, 4.476, 10.752], [1.658, 5.541, 7.865], [7.26, 0.713, 10.363], [2.378, 10.671, 4.969], [7.216, 7.634, 0.458], [6.902, 3.91, 5.327], [3.93, 7.691, 9.184], [0.198, 9.906, 2.086], [4.729, 4.04, 7.879], [8.773, 3.268, 2.553], [3.327, 3.149, 10.785], [10.782, 2.288, 10.864], [6.78, 9.077, 8.496]]}}, "run_times": ["melt and quench on the learned potential PET-MAD-S 1.6 (with VASP's single points, to correct its pressure), 6 runs (101 to 104 atoms): 3,396 to 10,799 s each on 4 vCPUs (AMD EPYC, Intel Xeon).", "r²SCAN+rVV10 relaxation in VASP, 6 runs (101 to 104 atoms): 484 to 2,593 s each on 16 vCPUs (AMD EPYC, Intel Xeon).", "r²SCAN response to a field in VASP, 4 runs (101 to 104 atoms): 1,341 to 2,203 s each on 16 vCPUs (AMD EPYC, Intel Xeon).", "r²SCAN+rVV10 force constants in VASP, 4 runs (101 to 104 atoms): 426 to 809 s each on 16 vCPUs (AMD EPYC, Intel Xeon).", "r²SCAN+rVV10 elastic constants in VASP, 6 runs (101 to 104 atoms): 872 to 1,353 s each on 16 vCPUs (AMD EPYC, Intel Xeon).", "HSE06 levels in VASP, 4 runs (101 to 104 atoms): 247 to 321 s each on 16 vCPUs (AMD EPYC, Intel Xeon).", "r²SCAN optical spectrum in VASP, 4 runs (101 to 104 atoms): 562 to 1,020 s each on 16 vCPUs (AMD EPYC, Intel Xeon)."]}